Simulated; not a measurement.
{"formula": "K3Tl2NpS6", "space_group": "C2/m", "property": "orbital make-up of the electronic states", "method": {"name": "r²SCAN+rVV10, with Löwdin's projections of the states", "program": "our DFT code", "known_error": "In our tests on 61 crystals, our DFT code and VASP agreed within 0.05 eV on a centre and 1 point on a share nine times in ten, but another choice of orbitals often changes a share by 10 to 60% of itself, and typically moves a centre by 0.1 eV, or by 0.3 for an early metal's d and 0.7 for a metal's p."}, "notes": ["Our DFT code projects the states on free atoms' orbitals, made orthogonal by Löwdin's method, and our own script averages over energy, so counts and shares are approximate.", "A shell's centre is the mean energy of the middle 80% of its filled states, over all its element's atoms, and its marks are the means around their 10% and 90% points. Its count includes its share of the bonds, so a formally empty shell has one too.", "Energies are from the Fermi level, and states are counted down to −12 eV, or −17 for K 3p, Tl 6s, Tl 6p, Np 6d and S 3p. A shell may have gaps between its marks, so its centre is a mean and needn't be a level. Weight in a distant band can pull a mark far out, and the centre too.", "In reality the 5f states of Np are much changed by spin–orbit coupling and by correlation, which are left out, so their figures are only a rough guide.", "Densities of states are of both spins, and are converged to about 5%, except beside narrow peaks and in dips. Those at the Fermi level are averaged over about 0.1 eV, so beside a steep edge they take in its tail.", "The empty d shell of K isn't projected on, though those of Ca, Sr and Ba are. So the other atoms' figures take in part of that weight, and can read up to about a fifth higher than they would beside one of those three.", "The rest of the states lies in shells that aren't named, such as most elements' outer s, or in no orbital, as between the atoms. Most metals' empty p shells aren't projected on, so their neighbours' counts and shares take in part of that weight.", "The d shell of Np is wide enough to take in part of the neighbours' states, so its weight in the filled states and at the Fermi level can be too high.", "These states are calculated without spin–orbit coupling, which would split Tl 6p.", "The remaining notes are on the crystal's structure and ground state.", "A partly filled 5f shell has several states in r²SCAN, and a calculation can end in one that is up to 0.1 eV per atom above the lowest, with another gap and another ranking of the magnetic orders.", "The ground state's moments on neptunium are the spins alone, without the orbital moments that spin–orbit coupling brings. The real moments on neptunium, and their order, may be quite different, or they may vanish.", "r²SCAN+rVV10 can give a metal moments that are too large, or that the real one lacks, and can choose the wrong order."], "caution": "The crystal's structure or ground state is in some doubt; see the notes after the results.", "values": {"filled_shells": {"K 3p": {"electrons_per_atom": 6.0, "centre_eV": -13.99, "lower_mark_eV": -14.2, "upper_mark_eV": -13.6}, "Tl 6s": {"electrons_per_atom": 1.4, "centre_eV": -5.74, "lower_mark_eV": -9.0, "upper_mark_eV": -0.6}, "Tl 6p": {"electrons_per_atom": 1.3, "centre_eV": null, "lower_mark_eV": null, "upper_mark_eV": -2.5}, "Np 6d": {"electrons_per_atom": 2.3, "centre_eV": null, "lower_mark_eV": null, "upper_mark_eV": -1.6}, "Np 5f": {"electrons_per_atom": 3.9, "centre_eV": -1.38, "lower_mark_eV": -2.4, "upper_mark_eV": -0.9}, "S 3p": {"electrons_per_atom": 4.7, "centre_eV": -2.57, "lower_mark_eV": -4.4, "upper_mark_eV": -1.5}}, "states_at_the_fermi_level_per_eV_per_atom": 0.43, "mean_states_per_eV_per_atom_in_ranges_from_the_fermi_level": {"−1.5 to 0 eV": 0.3, "−0.3 to 0 eV": 0.25, "0 to 0.3 eV": 0.35, "0 to 1.5 eV": 0.44}, "shares_at_the_fermi_level_percent": {"S 3p": 37, "Tl 6s": 35, "Np 6d": 12, "Np 5f": 9, "Tl 6p": 1, "the rest": 7}, "states_at_the_fermi_level_per_eV_per_atom_of_its_element": {"Tl 6s": 0.89, "Tl 6p": 0.016, "Np 6d": 0.63, "Np 5f": 0.44, "S 3p": 0.31}}, "structure": {"cell": {"a": 7.042, "b": 12.202, "c": 7.639, "beta": 107.76}, "sites": [["K", "2a", 0, 0, 0], ["K", "4g", 0, 0.3268, 0], ["Tl", "4h", 0, 0.1655, 0.5], ["Np", "2d", 0, 0.5, 0.5], ["S", "4i", 0.2508, 0, 0.7102], ["S", "8j", 0.2293, 0.3399, 0.7071]], "relaxed_in": "r²SCAN+rVV10", "starting_structure": "a calculated one from the Alexandria database"}, "ground_state": {"method": "r²SCAN+rVV10", "program": "our DFT code", "energy_above_hull_meV_per_atom": 70, "magnetic_order": "antiferromagnetic", "kind_of_order_is_decided_in_this_method": false}, "notes_on_the_results": {"notes": ["Part of Tl 6p lies far down, among the s bands, which pull its lower mark down to −12.9 eV, and can pull its centre too, which comes out at −5.73 eV, so neither is given as a value.", "Part of Np 6d lies far down, among the s bands, which pull its lower mark down to −12.8 eV, and can pull its centre too, which comes out at −4.94 eV, so neither is given as a value.", "Within 1.5 eV of the Fermi level the density of states, per eV and atom and averaged over about 0.1 eV, is highest (1.10) at +0.95 eV. It stays above half of that from +0.83 to +1.13 eV. Unaveraged, it is under 0.002, as in a gap or a very light band, from about −0.78 to −0.43 eV.", "The remaining notes are on the crystal's structure and ground state.", "The magnetic order is undecided, since the lowest states are too close to rank with confidence.", "The ground state's Fermi level lies about 0.4 eV above a gap of about 0.4 eV, with 2 electrons between them for every 24 atoms. r²SCAN puts the filled 5f levels of neptunium too high and the empty ones too low, which can close a gap."]}, "run_times": {"this_property": ["Our DFT code, r²SCAN+rVV10 single point with density of states (24 atoms, 108 k-points, 605-point k-mesh for the density of states, spin-polarised): 4.2 min on 16 vCPUs (AMD EPYC)."]}}